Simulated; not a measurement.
{"formula": "BaGeN2", "space_group": "Cmce", "property": "dielectric response", "method": {"name": "r²SCAN perturbation theory, at 0 K", "program": "dft", "known_error": "In our tests against measurements, in r²SCAN, electronic permittivities of main-group and closed-shell compounds were typically 4% too high (65 crystals), and static ones under 20 were 4% off (85, mostly measured at room temperature)."}, "notes": ["The indices and the reflectance, at normal incidence, hold well below the gap and above the vibrations, and the polarisability is by Clausius and Mossotti's relation. A single permittivity is a mean over directions, and the single index and the reflectance follow from the mean electronic permittivity. The principal indices are listed lowest first, and the birefringence is their spread.", "Tensors have x along a and y in the plane of a and b, and a Born tensor is that of the atom at its site's listed position, with a row for each direction of the field. An element's sites are numbered in the structure's order.", "The listed frequencies are harmonic, at Γ and transverse, with each degenerate set given once. Stability away from Γ wasn't calculated.", "The remaining notes are on the crystal's structure and ground state.", "The gap in r²SCAN is typically 20 to 30% too narrow, by our tests."], "structure": {"cell": {"a": 5.807, "b": 11.868, "c": 7.701}, "sites": [["Ba", "8f", 0, 0.1715, 0.0714], ["Ge", "8f", 0, 0.0554, 0.6453], ["N", "8e", 0.25, 0.3775, 0.25], ["N", "8f", 0, 0.1004, 0.4066]], "relaxed_in": "r²SCAN", "starting_structure": "a calculated one from the Open Quantum Materials Database"}, "values": {"static_permittivity": 17.1, "electronic_permittivity": 5.32, "ionic_permittivity": 11.8, "refractive_index": 2.31, "principal_refractive_indices": [2.245, 2.337, 2.34], "birefringence": 0.095, "reflectance_below_the_gap": 0.156, "electronic_polarisability_Å3_per_formula_unit": 9.35, "static_permittivity_tensor": [[20.7, 0, 0], [0, 13.1, 0], [0, 0, 17.5]], "electronic_permittivity_tensor": [[5.46, 0, 0], [0, 5.04, 0], [0, 0, 5.48]], "born_charges_e": [{"site": "Ba", "mean": 2.77, "tensor": [[2.63, 0, 0], [0, 2.55, -0.03], [0, -0.1, 3.11]]}, {"site": "Ge", "mean": 2.83, "tensor": [[3.25, 0, 0], [0, 2.26, 0.59], [0, 0.96, 2.99]]}, {"site": "N1", "mean": -2.86, "tensor": [[-3.7, 0, -0.7], [0, -2.03, 0], [-0.88, 0, -2.85]]}, {"site": "N2", "mean": -2.74, "tensor": [[-2.18, 0, 0], [0, -2.79, -0.03], [0, -0.1, -3.25]]}], "infrared_active_frequencies_cm-1": [80, 85, 118, 119, 136, 150, 193, 233, 330, 350, 477, 551, 583, 598, 630, 749, 855], "permittivity_that_each_adds": [0.01, 3.38, 2.12, 0.74, 1.31, 0.21, 0.18, 0.04, 0.96, 1.08, 0.1, 0.5, 0.15, 0.48, 0.02, 0.39, 0.07], "other_optical_frequencies_cm-1": [70, 77, 91, 93, 100, 111, 120, 123, 160, 182, 187, 201, 212, 263, 288, 288, 303, 374, 391, 449, 453, 496, 551, 565, 669, 683, 751, 882], "highest_polar_longitudinal_frequency_cm-1": 880}, "ground_state": {"method": "r²SCAN", "program": "dft", "energy_above_hull_meV_per_atom": 0, "magnetic_order": "none"}, "notes_on_the_results": {"notes": ["Of the 11.8 that the ions add to the mean permittivity, 3.38 comes from the vibration at 85 cm⁻¹ (kinetic energy 40% Ba, 40% Ge and 20% N), 2.12 from that at 118 cm⁻¹ (46% Ge, 38% Ba and 16% N) and 1.31 from that at 136 cm⁻¹ (62% Ba, 24% Ge and 14% N). The polar vibrations' mean frequency, weighted by what each adds and taken over inverse squares, is 123 cm⁻¹.", "The lowest optical vibration's kinetic energy is 94% Ba, and the highest one's 94% N.", "The structure's symmetry forbids piezoelectricity."]}, "run_times": {"this_property": ["r²SCAN DFPT Γ-point phonons, permittivity and Born charges with their ground state (16 atoms, 72 k-points, further k-points of its own for the field's response): 41 s on 16 vCPUs (AMD EPYC)."]}}